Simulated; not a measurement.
{"formula": "BaCuSF", "space_group": "P4/nmm", "property": "lattice thermal conductivity", "of": {"temperature_K": 300}, "method": {"name": "the phonons' Boltzmann equation with three-phonon, four-phonon and isotope scattering, and wave-like tunnelling between branches, on forces from r²SCAN", "program": "The DFT code, phono3py 4.13 and FourPhonon 1.3, with our own scripts for the force constants", "known_error": "In our tests near 300 K, some in PBEsol, crystals that were too anharmonic for this method or had imaginary modes came out at 0.3 to 4 times the measured value."}, "notes": ["The crystal is taken as perfectly ordered, and any mixing of its elements on one kind of site, as in a solid solution, would usually lower the conductivity, and greatly if their masses differ widely.", "Wavevectors q are in the reciprocal axes of the conventional cell.", "The remaining notes are on the crystal's structure and ground state.", "r²SCAN puts Cu's and Ag's filled d levels too high, so such a compound's gap is typically 0.6 to 1.1 eV too narrow, and can close."], "caution": "Some of these results are doubtful; see the notes after them.", "values": {"conductivity_W_per_m_K": null}, "structure": {"origin_choice": 2, "cell": {"a": 4.092, "c": 9.071}, "sites": [["Ba", "2c", 0.25, 0.25, 0.3209], ["Cu", "2a", 0.75, 0.25, 0], ["S", "2c", 0.25, 0.25, 0.8568], ["F", "2b", 0.75, 0.25, 0.5]], "relaxed_in": "r²SCAN", "starting_structure": "a calculated one from the Materials Project"}, "ground_state": {"method": "r²SCAN", "program": "dft", "energy_above_hull_meV_per_atom": 0, "magnetic_order": "none"}, "notes_on_the_results": {"notes": ["The conductivity isn't settled, since at 300 K the calculated widths of its phonons are on average 18.6% of their frequencies, counting none as over 100%, and we trust this perturbation theory only up to 8%. Without four-phonon scattering, whose calculated rates are unsure once they are so high, the mean width would be 9.4%. The fitted force constants give no imaginary phonon.", "The solution itself came to 0.96 W/(m K), as a mean over directions. That and the figures below may be far off, and count as no values. In our tests, crystals that were too anharmonic mostly came out at 0.4 to 0.9 times their measured conductivities, but CuI at 4 times. The force constants were fitted to the forces in 90 randomly displaced supercells, with Born charges found by perturbation theory with r²SCAN.", "By direction, the solution came to 1.10 W/(m K) in the plane of a and b, and 0.69 along c.", "The heat capacity is 2.06 MJ/(m³ K). In displacements as large as classical thermal motion's, the cubic forces are 25% of the harmonic ones. The strongest bonds set that figure, which says little of a loosely held atom. Over all the modes, most of which carry little heat, the phonons' widths are on average 18.6% of their frequencies, and would be 9.4% without four-phonon scattering. Four-phonon collisions make 30% of the scattering of those that carry the heat.", "Half of the heat is carried by phonons below 73 cm⁻¹, and nine tenths below 247, in a spectrum that reaches 373. Half is carried by free paths of over 2.5 nm, in modes that hold 2.5% of the heat capacity. Half is carried by phonons that are faster than 1.9 km/s, and half by those that live longer than 1.5 ps. These medians follow whichever modes still carry the heat, so more scattering can raise them.", "By frequency, in steps of 50 cm⁻¹ from zero, the shares of the heat are 43, 18, 13, 3, 13 and 5%, with 4% above 300. By branch, counted from the lowest at each wavevector, the first 6 carry 22, 19, 4, 1, 1 and 2%, and the other 18 together 51%.", "These are the 8 modes with the largest shares of the heat on this mesh of 1,183 wavevectors, each with its number of equivalent wavevectors, its frequency, speed and lifetime, and their joint share: branch 1 at q = (1/13, 0, 0), ×4, 12 cm⁻¹, 1.9 km/s, 64 ps, 5.7%; branch 2 at q = (1/13, 0, 1/7), ×8, 18 cm⁻¹, 2.3 km/s, 18 ps, 3.8%; branch 2 at q = (1/13, 0, 0), ×4, 16 cm⁻¹, 2.6 km/s, 22 ps, 3.7%; branch 1 at q = (1/13, 1/13, 1/7), ×8, 21 cm⁻¹, 2.2 km/s, 13 ps, 2.3%; branch 2 at q = (0, 0, 1/7), ×2, 14 cm⁻¹, 2.7 km/s, 32 ps, 2.2%; branch 1 at q = (0, 0, 1/7), ×2, 14 cm⁻¹, 2.7 km/s, 32 ps, 2.2%; branch 1 at q = (1/13, 0, 1/7), ×8, 18 cm⁻¹, 2.1 km/s, 12 ps, 2.1%; branch 2 at q = (1/13, 1/13, 0), ×4, 23 cm⁻¹, 2.5 km/s, 12 ps, 1.6%. The modes nearest Γ also stand for the longer waves that the mesh misses, so their shares, and those of the lowest frequencies, depend on the mesh. The four-phonon rates are sampled at random, so the lifetime and share of a mode that is scattered mostly that way can be far off.", "It would be 85% higher without four-phonon scattering, the same with one isotope of each element, and 1% lower by relaxation times, which treat every collision as resisting the flow. The rise without four-phonon scattering is more than those collisions' share suggests, partly since it rests on modes with little other scattering, which are sampled coarsely. Tunnelling between modes gives 24% of it, or 0.24 W/(m K), which is left out of the shares of the heat above. Our own correction for the longest sound waves, which phono3py's mesh samples poorly, gives 8% of the conductivity. In grains of 100 nm, whose walls scatter every phonon, it is 0.86 W/(m K), or 90% as much. Of the heat in those grains, tunnelling aside, half is carried below 87 cm⁻¹ and nine tenths below 254, and the lowest three branches carry 37%. With the bulk crystal's tunnelling, the conductivity within such a grain is 1.00 W/(m K) along a, 1.00 along b and 0.59 along c. Tunnelling isn't calculated again for the mean values without four-phonon scattering, with one isotope of each element and in grains, but is held at 0.24 W/(m K).", "By the fitted force constants, the lowest optical mode at Γ is 47 cm⁻¹, moving the atoms mostly perpendicular to c, with 86% of its kinetic energy on Cu and 12% on S; and the lowest mode of the waves that double the cell, at Z, is 42 cm⁻¹, moving the atoms mostly perpendicular to c, with 48% of its kinetic energy on Cu, 36% on Ba and 11% on S.", "At 300 K its phonons are strongly damped. Heat then also shifts their frequencies, which is left out, and can change the value by a third or more.", "A separate calculation of its harmonic spectrum, by frozen waves, found no imaginary mode at its own wavevectors."]}, "run_times": {"this_property": ["Drawing of randomly displaced supercells: 1 s on 4 vCPUs (Intel Xeon).", "r²SCAN single point, 82 runs: from 14 s (24 atoms, 12 k-points) to 46 s (40 atoms, 8 k-points) on 4 vCPUs (AMD EPYC), summing to 33 min.", "r²SCAN single point, 12 runs: from 9 s (24 atoms, 36 k-points) to 25 s (40 atoms, 3×3×3 k-mesh) on 16 vCPUs (AMD EPYC), summing to 2.9 min.", "r²SCAN DFPT permittivity and Born charges with their ground state (8 atoms, 100 k-points, further k-points of its own for the field's response): 39 s on 4 vCPUs (AMD EPYC).", "phono3py and FourPhonon, phonon Boltzmann transport with three-phonon scattering and randomly sampled four-phonon processes, after a fit of force constants to given forces (8 atoms, 1,183 three-phonon q-points): 3.3 min on 16 vCPUs (AMD EPYC).", "Together these used 3.9 vCPU-hours."]}}